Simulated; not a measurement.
{"subject": "A step of wet etching: the Sn–O bond of Sn(OH)–OSnOH, attacked in water by HF₂⁻, with 3 further water molecules", "context": "The cluster is a free molecule that stands for one site of SnO, with no lattice to hold it. A metal starts with at most four neighbours here, fewer than it has in many solids, and so may react far more easily than its film. Its levels include its uptake of water, which is taken to be fast, so they aren't like for like with a nonmetal's. It can take up only the case's own few waters, which it shares with any second metal, so it may still have too few. The etchant is met in buffered and dilute HF. Clusters and etchants are crossed systematically, so this needn't be a workable etch, and one step's rate isn't a film's etch rate.", "cluster_smiles": "[OH][Sn][O:2][Sn:1][OH]", "etchant_smiles": "[F-:3].F", "numbered_atoms": "1 is the centre, 2 leaves it, and 3 or an atom like it attacks. Protons on N, O, S and halogens are free to move, so the names are of the starting forms.", "total_charge": -1, "method": {"search": "A learned potential (OrbMol-v2), with a correction for the solvent that we fitted to DFT, searched at random for the complexes, intermediates and saddles, with protons passing directly or by way of the other molecules. It kept only paths on which the named etchant breaks the named bond, though a water may bind the centre too, and which leave the cluster's other bonds whole. So an attack by another of the molecules, on another bond or on a capping group may be faster. It also left out structures with a further bridge to a metal, which can be much lower. Most of that search ran on a quicker network that we taught to copy the potential, which then refined the lowest. A second search tried more of the waters on each metal, and other ways of sharing them and their protons, at the minima and saddles of the likelier paths, and a third did so again at those that then seemed to decide the barrier. DFT converged those that seemed clearly lower, and ωB97M-V chose among them. B3LYP-D4 binds each of a metal's ligands about 10 kJ/mol more weakly than ωB97M-V. That, and its liking for H₃O⁺, were then allowed for in choosing those forms, the paths and the side wells. All structures are closed shells, so no path by way of radicals, or of the solid's own electrons and holes, was searched.", "structures_and_vibrations": "B3LYP-D4 in PySCF, in a C-PCM continuum of water with SMD's radii (but at least 2 Å for metals), then converged the lowest candidates, followed each saddle downhill to both its ends by relaxations in short steps, and gave the vibrations, by differences of its forces. Its basis is def2-SVP on H to F, and def2-TZVP on heavier atoms without the main groups' f functions, with diffuse functions on N, chalcogens and halogens. Every structure, vibration and energy here is from DFT or beyond. ", "energies": "Final energies are single points by PySCF, in the def2-TZVPD basis with density fitting, in SMD's continuum of water at 25 °C, with SMD18's radii for Br and I and at least 2 Å for each metal. Elements past Kr have def2's scalar-relativistic core potentials, and there is no other relativity, no spin–orbit coupling and no counterpoise correction. The second continuum is C-PCM, with 1.2 times the van der Waals radii (1.32 Å for H, and at least 2.4 Å for metals) and no surface tensions. The values in a vacuum are on the same structures. There most ions with two or more negative charges don't bind their last electrons, which only the basis holds in. CCSD(T) is a composite estimate of its basis limit in a vacuum, with ωB97M-V's solvation energy added: Hartree–Fock in quadruple zeta, MP2's correlation extrapolated from triple and quadruple zeta (both by PySCF), and Psi4's DLPNO-CCSD(T) less its local MP2 in triple zeta, with its normal cut-offs, but for a tight one on pairs and looser ones on triples. The bases are jun-cc-pV(n+d)Z for H, B to F and Al to Cl, cc-pwCVnZ for the d block, and aug-cc-pwCVnZ less its highest diffuse shell for the heavier p block, with core potentials from Cu on. The d block's outer cores and the heavier p block's d shells are correlated, and other cores are frozen. On 14 small reactions of ours, the local approximation was 0.014 eV (0.6% of their mean size) from canonical CCSD(T) on average, and at most 0.04 eV (3%), and bound every complex a little too weakly.", "charges_and_bond_orders": "Charges, Wiberg's bond orders (both in intrinsic atomic orbitals) and frontier levels are ωB97M-V's in SMD. Atoms are numbered by their lines in that point's own structure, and angles are in degrees.", "free_energies": "A free energy adds to each method's energy the zero-point and thermal terms of a rigid rotor and harmonic oscillator, with Grimme's free-rotor entropy for soft modes, at 1 mol/L. Each state is the lowest arrangement that was found for it, with no symmetry number or entropy of conformers, so values are for one bond. Changes of conformer and of hydrogen bonds, the moves of protons away from an intermediate's centre or within the reactants' and products' complexes, and a metal's uptake of water are all taken to be fast.", "barriers_and_rates": "The barrier is the largest rise in free energy along the path, from the separate reactants, their complex, or any intermediate that is reached before that rise's top. B3LYP-D4, with estimated thermal terms, judges which minima off the path are so reached. But where such a minimum seemed deep enough to raise the barrier, and its way in lay within about 30 kJ/mol of that top, ωB97M-V at 25 °C settles it for all methods. Every method's barrier is along the path that is lowest by ωB97M-V, which needn't be its own lowest. Rates are Eyring's, with no tunnelling or recrossing. The continuum is that of pure water at 25 °C at every temperature, which is a rough stand-in for a hot or concentrated bath, and its own entropy is counted in the energy. Bringing molecules together costs a gas's entropy here, so a barrier from the separate reactants probably grows too fast with temperature, by roughly 15 kJ/mol in 100 K, and these rates give no reliable activation energy."}, "known_errors": "These calculations missed their check against measurements, in every method. On 31 measured rates of molecules in water, ωB97M-V's barriers are 13 kJ/mol (17%) off on average, which is over a hundredfold in rate. It orders 49 of 53 clearly different pairs of molecules' rates rightly, but its differences are about as far off as the measured ones are large. Against 19 etch rates of Si, Ge and their compounds, each taken as one site's barrier, it's 27 kJ/mol (30%) off, and orders only 16 of 21 clear pairs rightly, so it doesn't predict selectivities. Its 22 activation energies are 30 kJ/mol (51%) too low on average. No molecule tested an oxidation, fluoride's attack on Si, or any bond of Si or Ge but Si–O, and nothing tested HfO₂, ZrO₂, a low-k film or any III–V compound but AlN. For metals, ωB97M-V's barriers are 15 kJ/mol (29%) too low on average for eight exchanges on dissolved Al and Ga. Against nine etch rates of metals' oxides they are 44 (54%) too low, and order only 8 of 14 clear pairs rightly. In our own tests, three new searches in place of the one, with an earlier and less thorough way of following them up, moved 102 barriers by 4 kJ/mol (6%) on average, 13 of them by over 10, and by at most 26. Converging and vibrating the structures again in a triple-zeta basis on every atom moved 21 smaller cases' barriers by 1.2 kJ/mol (1.4%) on average, and by at most 4. The forces leave out the grid's response. Adding it, on a finer grid, moved 34 structures' free energies by 0.3 kJ/mol on average (0.4% of a typical barrier), and by at most 3.", "separate_reactants": {"about": "The zero of every level is the cluster alone at 1 mol/L, and the etchant together with its waters at 1 mol/L, each in the continuum. Its metal has taken up no more water there, so the other levels include any that it then binds. The etchant's waters are arranged as in a further search, for forms with fewer hydrogen bonds, whose softer vibrations lower the free energy. ", "cluster": {"centre": "Sn4", "centre's_charge": 1.14, "centre's_neighbours": [{"atoms": "Sn4–O3", "group": "O(Sn), which leaves", "length_ang": 2.017, "bond_order": 0.79, "charge": -1.06, "hydrogen_bonds_accepted": 0}, {"atoms": "Sn4–O5", "group": "OH", "length_ang": 2.084, "bond_order": 0.65, "charge": -0.94, "hydrogen_bonds_accepted": 1, "angle_from_the_leaving_atom": 92}], "highest_filled_eV": -8.803, "lowest_empty_eV": 0.065}, "etchant_with_its_waters": {"molecules": "HF₂⁻ + 3 H₂O", "highest_filled_eV": -11.33, "imaginary_modes_counted_as_real_per_cm": ["52i"]}}, "mechanism": "binding first: the metal takes a new group, beside its waters or in place of one, and the bond breaks afterwards", "lowest_path_found": [{"point": "the reactants' complex", "molecules": "Sn₂H₇O₅⁺ + 2 F⁻ + H₂O", "free_energy_at_25_C_kJ_per_mol": {"ωB97M-V": -61.0, "PBE0-D3(BJ)": -58.9, "r²SCAN-D4": -77.0, "LC-ωPBE-D3(BJ)": -60.4, "ωB97M-V in C-PCM": -78.8}, "energy_without_thermal_terms_by_ωB97M-V_kJ_per_mol": -151.2, "centre": "Sn4", "centre's_charge": 1.09, "centre's_neighbours": [{"atoms": "Sn4–O3", "group": "OH(Sn), which leaves", "length_ang": 2.171, "bond_order": 0.49, "charge": -0.87, "hydrogen_bonds_accepted": 0}, {"atoms": "Sn4–O5", "group": "OH", "length_ang": 2.1, "bond_order": 0.62, "charge": -0.94, "hydrogen_bonds_accepted": 1, "angle_from_the_leaving_atom": 86}, {"atoms": "Sn4–O8", "group": "OH₂", "length_ang": 2.278, "bond_order": 0.38, "charge": -0.77, "hydrogen_bonds_accepted": 0, "angle_from_the_leaving_atom": 89}]}, {"point": "saddle 1", "what": "Between the two ends of its descents, Sn4–F6 forms and H13 moves from O10 to O8.", "unstable_mode_per_cm": "726i", "that_mode_mostly_changes": ["O8–H13", "O10–H13"], "free_energy_at_25_C_kJ_per_mol": {"ωB97M-V": -53.4, "PBE0-D3(BJ)": -50.6, "r²SCAN-D4": -72.6, "LC-ωPBE-D3(BJ)": -54.0, "ωB97M-V in C-PCM": -78.1}, "energy_without_thermal_terms_by_ωB97M-V_kJ_per_mol": -122.9, "centre": "Sn4", "centre's_charge": 1.09, "centre's_neighbours": [{"atoms": "Sn4–O3", "group": "OH(Sn), which leaves", "length_ang": 2.179, "bond_order": 0.49, "charge": -0.87, "hydrogen_bonds_accepted": 0}, {"atoms": "Sn4–O5", "group": "OH₂", "length_ang": 2.27, "bond_order": 0.37, "charge": -0.76, "hydrogen_bonds_accepted": 0, "angle_from_the_leaving_atom": 90}, {"atoms": "Sn4–F6", "group": "F", "length_ang": 2.317, "bond_order": 0.29, "charge": -0.71, "hydrogen_bonds_accepted": 1, "angle_from_the_leaving_atom": 83}, {"atoms": "Sn4–O8", "group": "OH", "length_ang": 2.302, "bond_order": 0.38, "charge": -0.86, "hydrogen_bonds_accepted": 1, "angle_from_the_leaving_atom": 85}], "other_changing_bonds": [{"atoms": "O8–H13", "length_ang": 1.236, "bond_order": 0.4}, {"atoms": "O10–H13", "length_ang": 1.183, "bond_order": 0.45}]}, {"point": "intermediate 1", "what": "an intermediate with the bond whole, and a new group other than water on the metal", "molecules": "Sn₂H₅O₄F + F⁻ + 2 H₂O", "free_energy_at_25_C_kJ_per_mol": {"ωB97M-V": -84.4, "PBE0-D3(BJ)": -80.8, "r²SCAN-D4": -97.6, "LC-ωPBE-D3(BJ)": -83.7, "ωB97M-V in C-PCM": -94.1}, "energy_without_thermal_terms_by_ωB97M-V_kJ_per_mol": -167.0, "centre": "Sn4", "centre's_charge": 1.18, "centre's_neighbours": [{"atoms": "Sn4–O3", "group": "OH(Sn), which leaves", "length_ang": 2.165, "bond_order": 0.5, "charge": -0.86, "hydrogen_bonds_accepted": 0}, {"atoms": "Sn4–F6", "group": "F", "length_ang": 2.106, "bond_order": 0.44, "charge": -0.65, "hydrogen_bonds_accepted": 2, "angle_from_the_leaving_atom": 88}, {"atoms": "Sn4–O10", "group": "OH₂", "length_ang": 2.201, "bond_order": 0.45, "charge": -0.78, "hydrogen_bonds_accepted": 0, "angle_from_the_leaving_atom": 85}]}, {"point": "saddle 2", "what": "Between the two ends of its descents, Sn4–F6 forms and Sn4–O10 breaks.", "unstable_mode_per_cm": "60i", "that_mode_mostly_changes": ["Sn4–F6"], "free_energy_at_25_C_kJ_per_mol": {"ωB97M-V": -68.6, "PBE0-D3(BJ)": -61.5, "r²SCAN-D4": -81.1, "LC-ωPBE-D3(BJ)": -66.8, "ωB97M-V in C-PCM": -83.8}, "energy_without_thermal_terms_by_ωB97M-V_kJ_per_mol": -151.7, "centre": "Sn4", "centre's_charge": 1.15, "centre's_neighbours": [{"atoms": "Sn4–O3", "group": "OH(Sn), which leaves", "length_ang": 2.162, "bond_order": 0.49, "charge": -0.89, "hydrogen_bonds_accepted": 0}, {"atoms": "Sn4–F6", "group": "F", "length_ang": 3.001, "bond_order": 0.08, "charge": -0.72, "hydrogen_bonds_accepted": 3, "angle_from_the_leaving_atom": 57}, {"atoms": "Sn4–F7", "group": "F", "length_ang": 2.093, "bond_order": 0.46, "charge": -0.68, "hydrogen_bonds_accepted": 1, "angle_from_the_leaving_atom": 88}, {"atoms": "Sn4–O10", "group": "OH₂", "length_ang": 2.294, "bond_order": 0.37, "charge": -0.76, "hydrogen_bonds_accepted": 0, "angle_from_the_leaving_atom": 82}]}, {"point": "intermediate 2", "what": "an intermediate with the bond whole, and a new group other than water on the metal", "molecules": "Sn₂H₃O₃F₂⁻ + 3 H₂O", "free_energy_at_25_C_kJ_per_mol": {"ωB97M-V": -105.7, "PBE0-D3(BJ)": -94.0, "r²SCAN-D4": -115.6, "LC-ωPBE-D3(BJ)": -98.3, "ωB97M-V in C-PCM": -130.7}, "energy_without_thermal_terms_by_ωB97M-V_kJ_per_mol": -194.2, "centre": "Sn4", "centre's_charge": 1.13, "centre's_neighbours": [{"atoms": "Sn4–O3", "group": "OH(Sn), which leaves", "length_ang": 2.182, "bond_order": 0.48, "charge": -0.87, "hydrogen_bonds_accepted": 0}, {"atoms": "Sn4–F6", "group": "F", "length_ang": 2.146, "bond_order": 0.41, "charge": -0.69, "hydrogen_bonds_accepted": 1, "angle_from_the_leaving_atom": 84}, {"atoms": "Sn4–F7", "group": "F", "length_ang": 2.131, "bond_order": 0.42, "charge": -0.65, "hydrogen_bonds_accepted": 2, "angle_from_the_leaving_atom": 93}]}, {"point": "held point 1", "what": "No lower saddle was found for this part, in which Sn4–O3 breaks. In its place this is the structure relaxed with O3–Sn4 held apart, from which DFT falls to the bonded side when it's let go.", "force_left_on_that_bond_eV_per_ang": 0.05, "free_energy_at_25_C_kJ_per_mol": {"ωB97M-V": -76.2, "PBE0-D3(BJ)": -71.4, "r²SCAN-D4": -89.1, "LC-ωPBE-D3(BJ)": -76.4, "ωB97M-V in C-PCM": -93.9}, "energy_without_thermal_terms_by_ωB97M-V_kJ_per_mol": -149.7, "centre": "Sn4", "centre's_charge": 1.18, "centre's_neighbours": [{"atoms": "Sn4–O3", "group": "OH(Sn), which leaves", "length_ang": 3.648, "bond_order": 0.04, "charge": -0.99, "hydrogen_bonds_accepted": 0}, {"atoms": "Sn4–O5", "group": "OH₂", "length_ang": 2.251, "bond_order": 0.4, "charge": -0.77, "hydrogen_bonds_accepted": 0, "angle_from_the_leaving_atom": 74}, {"atoms": "Sn4–F6", "group": "F", "length_ang": 2.065, "bond_order": 0.49, "charge": -0.71, "hydrogen_bonds_accepted": 0, "angle_from_the_leaving_atom": 152}, {"atoms": "Sn4–F7", "group": "F", "length_ang": 2.092, "bond_order": 0.46, "charge": -0.68, "hydrogen_bonds_accepted": 1, "angle_from_the_leaving_atom": 72}]}, {"point": "the products' complex", "molecules": "SnH₃O₃⁻ + SnH₂OF₂ + 2 H₂O", "free_energy_at_25_C_kJ_per_mol": {"ωB97M-V": -83.0, "PBE0-D3(BJ)": -80.6, "r²SCAN-D4": -100.9, "LC-ωPBE-D3(BJ)": -81.3, "ωB97M-V in C-PCM": -105.6}, "energy_without_thermal_terms_by_ωB97M-V_kJ_per_mol": -166.4, "centre": "Sn4", "centre's_charge": 1.2, "centre's_neighbours": [{"atoms": "Sn4–O3", "group": "OH(Sn), which leaves", "length_ang": 5.586, "bond_order": 0, "charge": -0.94, "hydrogen_bonds_accepted": 1}, {"atoms": "Sn4–O5", "group": "OH₂", "length_ang": 2.218, "bond_order": 0.43, "charge": -0.78, "hydrogen_bonds_accepted": 0}, {"atoms": "Sn4–F6", "group": "F", "length_ang": 2.085, "bond_order": 0.47, "charge": -0.67, "hydrogen_bonds_accepted": 1}, {"atoms": "Sn4–F7", "group": "F", "length_ang": 2.083, "bond_order": 0.47, "charge": -0.68, "hydrogen_bonds_accepted": 1}]}], "barrier": {"at_25_C_kJ_per_mol": {"ωB97M-V": 29.5, "PBE0-D3(BJ)": 22.6, "r²SCAN-D4": 26.5, "LC-ωPBE-D3(BJ)": 21.8, "ωB97M-V in C-PCM": 36.8}, "range_over_the_methods_kJ_per_mol": 15.0, "that_range_as_percent_of_ωB97M-V's_barrier": 51, "by_ωB97M-V_it_runs": "from intermediate 2 to held point 1", "its_parts_by_ωB97M-V_kJ_per_mol": {"energy_in_a_vacuum": 80.0, "the_continuum": -35.6, "zero_point_energy": -10.3, "thermal_enthalpy": 1.9, "minus_T_times_entropy": -6.6}, "the_same_rise_by_the_structures'_B3LYP-D4_kJ_per_mol": 26.6}, "rates": [{"celsius": 25, "barrier_by_ωB97M-V_kJ_per_mol": 29.5, "log10_of_the_rate_per_second_with_1_mol_per_L_of_etchant": {"ωB97M-V": 7.6, "PBE0-D3(BJ)": 8.8, "r²SCAN-D4": 8.1, "LC-ωPBE-D3(BJ)": 9.0, "ωB97M-V in C-PCM": 6.4}}, {"celsius": 80, "barrier_by_ωB97M-V_kJ_per_mol": 28.8, "log10_of_the_rate_per_second_with_1_mol_per_L_of_etchant": {"ωB97M-V": 8.6, "PBE0-D3(BJ)": 9.6, "r²SCAN-D4": 9.0, "LC-ωPBE-D3(BJ)": 9.7, "ωB97M-V in C-PCM": 7.5}}], "net_reaction": {"about": "That bond's reaction with the neutral reagent, between separate molecules in the continuum with no explicit water, each at 1 mol/L but for water, which is pure. Against eight measured equilibria, ωB97M-V's net reactions are 28 kJ/mol (109%) too favourable for the four in which HF replaces a borate's OH, and 6 (47%) off on average for the rest. Against the NBS tables (Wagman et al., J. Phys. Chem. Ref. Data 11, Suppl. 2, 1982), ωB97M-V in SMD hydrates a lone HF 14 kJ/mol (43%) too weakly, and a water 4 kJ/mol (16%) too strongly, which by itself makes the side with HF too high.", "smiles": "F + [OH][Sn][O][Sn][OH] >> [OH][Sn][F] + [OH][Sn][OH]", "free_energy_at_25_C_kJ_per_mol": {"ωB97M-V": -56.8, "PBE0-D3(BJ)": -52.0, "r²SCAN-D4": -55.1, "LC-ωPBE-D3(BJ)": -56.0, "CCSD(T)": -45.9, "ωB97M-V in C-PCM": -39.9}, "energy_without_thermal_terms_by_ωB97M-V_kJ_per_mol": -45.4}, "other_saddles_or_held_points": {"about": "These are the structures' own B3LYP-D4 energies, with no thermal terms, above the reactants' complex. None is on the paths above.", "list": [{"between": ["the products' complex", "intermediate 1"], "is_a_saddle": true, "energy_kJ_per_mol": 22.1, "changing_bonds_ang": ["O–Sn 2.63", "Sn–F 2.78", "Sn–O 2.34"]}, {"between": ["intermediate 1", "an intermediate with the bond whole, and a new group other than water on the metal"], "is_a_saddle": true, "energy_kJ_per_mol": 38.3, "changing_bonds_ang": ["O–H 1.27", "F–H 1.21", "O–H 1.17", "O–H 1.15"]}, {"between": ["intermediate 2", "an intermediate with the bond whole, and a new group other than water on the metal"], "is_a_saddle": true, "energy_kJ_per_mol": 41.6, "changing_bonds_ang": ["O–H 1.27", "Sn–O 2.28", "F–H 1.21", "O–H 1.17", "O–H 1.15"]}, {"between": ["the reactants' complex", "an intermediate with the bond whole, and a new group other than water on the metal"], "is_a_saddle": false, "energy_kJ_per_mol": 45.6, "changing_bonds_ang": ["Sn–F 3.56"]}]}, "starts_in_the_search": 9405, "doubts": ["Some of these results are doubtful; see the notes after them."], "series": ["M(OH)–OMOH, in which what changes is the element M", "Sn(OH)–OSnOH with each etchant"], "structures_ang": {"the separate cluster": ["O 0.228 0.685 1.716", "Sn 0.809 2.214 0.467", "O 0.469 1.234 -1.282", "Sn 0.005 -0.604 -1.969", "O -0.589 -1.250 -0.079", "H -0.844 -2.186 -0.047", "H -0.078 -0.093 1.194"], "the reactants' complex": ["O -2.237 -1.657 1.498", "Sn -1.067 -0.261 2.489", "O 0.644 -0.838 1.254", "Sn 0.666 -2.003 -0.579", "O 2.505 -1.071 -0.975", "F -2.771 -0.264 -0.839", "F 0.239 2.017 -0.592", "O -0.368 -0.265 -1.628", "O 2.460 1.182 0.527", "O -1.681 1.260 0.893", "H -2.482 -1.328 0.605", "H 2.948 -1.422 -1.763", "H -0.063 0.632 -1.287", "H -1.358 -0.295 -1.399", "H 1.319 -0.116 1.213", "H 2.685 0.454 -0.101", "H 1.658 1.596 0.112", "H -0.894 1.632 0.375", "H -2.203 0.746 0.198"], "saddle 1": ["O 2.782 -0.555 1.933", "Sn 2.288 0.852 0.469", "O 0.846 -0.525 -0.436", "Sn -0.982 -1.544 0.170", "O -2.171 0.358 -0.179", "F -1.483 -1.414 -2.088", "F -1.228 2.556 0.278", "O -0.696 -0.433 2.166", "O 0.623 -0.486 -3.232", "O 0.642 1.530 1.729", "H 1.998 -0.983 2.312", "H -1.755 1.308 0.017", "H 0.010 0.571 2.012", "H -0.288 -1.012 2.829", "H 0.917 -0.498 -1.420", "H -0.240 -0.886 -2.925", "H 1.094 -1.204 -3.679", "H -2.336 0.318 -1.137", "H -0.021 2.045 1.181"], "intermediate 1": ["O 1.103 -2.273 -0.474", "Sn 1.612 1.532 -1.865", "O 0.060 2.617 -0.712", "Sn -1.417 2.013 0.750", "O 0.334 -0.133 -2.022", "F -2.002 0.504 -0.597", "F -0.179 -1.729 1.826", "O 2.287 0.953 0.089", "O -2.558 -1.853 0.703", "O 0.181 0.714 1.524", "H -0.520 0.037 -1.576", "H -0.074 3.527 -1.028", "H -1.683 -1.880 1.168", "H 2.792 0.125 0.061", "H -2.483 -1.038 0.166", "H 0.854 -1.501 -1.043", "H 0.648 -2.100 0.385", "H -0.005 -0.287 1.669", "H 1.051 0.773 0.976"], "saddle 2": ["O -2.903 2.508 0.892", "Sn 1.951 0.312 -1.451", "O 0.235 0.726 -0.154", "Sn -0.774 -0.610 1.215", "O 2.989 -0.289 0.330", "F -2.193 0.832 -1.003", "F -1.154 1.036 2.450", "O 1.144 -1.640 -1.570", "O -1.502 -1.359 -2.355", "O 1.313 -0.674 2.165", "H -2.703 1.918 0.119", "H -2.328 2.130 1.588", "H -0.559 -1.478 -2.083", "H -0.566 0.996 -0.680", "H 3.666 0.358 0.586", "H 2.060 -0.529 1.445", "H -1.795 -0.544 -1.878", "H 1.508 -1.514 2.613", "H 1.611 -2.180 -2.227"], "intermediate 2": ["O -0.818 1.068 -2.334", "Sn 1.215 0.463 -2.244", "O 0.217 -1.246 -1.299", "Sn -1.945 -1.129 -1.030", "O 0.679 0.019 1.853", "F -1.642 -2.753 0.340", "F -1.795 0.127 0.685", "O 0.937 -2.646 1.108", "O 1.492 1.400 -0.342", "O -0.865 2.668 0.225", "H -0.997 1.783 -1.695", "H -0.269 0.022 1.602", "H -1.329 1.838 0.462", "H -0.019 -2.815 0.943", "H 0.943 -1.728 1.471", "H 2.359 1.831 -0.287", "H 1.089 0.511 1.094", "H 0.693 -1.765 -0.615", "H 0.057 2.351 0.063"], "held point 1": ["O -1.539 -1.001 -0.167", "Sn -0.430 -2.272 1.214", "O 1.318 -1.700 0.194", "Sn 1.163 1.321 -1.844", "O -0.650 1.364 -0.511", "F 0.861 3.350 -2.083", "F 2.316 1.746 -0.151", "O -0.982 -1.841 -2.695", "O 0.474 1.871 1.870", "O 0.019 -0.657 2.525", "H -1.046 0.421 -0.372", "H -0.374 1.660 0.404", "H 0.334 0.922 2.166", "H -1.185 -1.531 -1.774", "H -0.117 -1.454 -2.896", "H 1.304 1.852 1.349", "H -2.496 -1.041 -0.013", "H 1.444 -2.239 -0.602", "H -0.413 -0.773 3.386"], "the products' complex": ["O -0.276 -1.536 1.038", "Sn -0.037 -0.237 2.692", "O -1.493 1.038 1.806", "Sn 2.276 -0.418 -2.052", "O 1.234 1.107 -0.824", "F 0.444 -1.000 -2.861", "F 2.019 -1.792 -0.508", "O -1.414 1.375 -0.822", "O -1.697 -1.364 -1.237", "O 1.501 0.901 1.684", "H 0.237 1.209 -0.921", "H 1.389 1.014 0.204", "H -1.233 -1.453 -0.356", "H -1.668 0.458 -1.079", "H -1.483 1.345 0.177", "H -0.957 -1.327 -1.882", "H 0.575 -1.661 0.568", "H -1.808 1.718 2.421", "H 2.390 0.624 1.955"]}, "notes_on_the_results": {"doubts": ["The highest point of the climb is held point 1, and no saddle, so the barrier is only a rough one."]}, "run_times": ["search by a learned potential (OrbMol-v2) plus a model of solvation, 5 runs (12 to 19 atoms): 138 to 1,093 s each on 16 vCPUs (AMD EPYC, Intel Xeon).", "convergence of saddles, with the descents to their ends, by B3LYP-D4 in C-PCM water, in PySCF, 10 runs (19 atoms): 269 to 1,026 s each on 8 vCPUs (AMD EPYC, Intel Xeon).", "relaxation of the lowest candidates by B3LYP-D4 in C-PCM water, in PySCF, 6 runs (19 atoms): 130 to 833 s each on 8 vCPUs (AMD EPYC, Intel Xeon).", "vibrations by B3LYP-D4 in C-PCM water, in PySCF, 9 runs (19 atoms): 367 to 795 s each on 16 vCPUs (AMD EPYC, Intel Xeon).", "def2-TZVPD single points in PySCF, in four functionals in SMD water, and in ωB97M-V also in C-PCM and a vacuum, 21 runs (2 to 19 atoms): 11 to 1,001 s each on 4 vCPUs (AMD EPYC, Intel Xeon).", "search by a learned potential (OrbMol-v2) plus a model of solvation, 4 runs (2 to 7 atoms): 11 to 157 s each on 4 vCPUs (AMD EPYC).", "relaxation of the lowest candidates by B3LYP-D4 in C-PCM water, in PySCF, 8 runs (2 to 12 atoms): 12 to 130 s each on 4 vCPUs (AMD EPYC, Intel Xeon).", "vibrations by B3LYP-D4 in C-PCM water, in PySCF, 7 runs (2 to 12 atoms): 7 to 189 s each on 4 vCPUs (AMD EPYC, Intel Xeon)."]}